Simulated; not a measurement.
{"formula": "Hf3Cu4Ge2", "space_group": "P-62m", "property": "Bader charges", "method": {"name": "r²SCAN, with Bader's analysis of the density", "program": "our DFT code", "known_error": "In our tests on over 100 crystals, our DFT code's and VASP's mean charges of an element differed by 0.01 e in the median, and by about 0.3 e at most, in perchlorates, where our DFT code's match a calculation with all the electrons."}, "notes": ["Sites are numbered by element in the order of the structure's list, and are given only where an element's atoms differ by 0.05 e or more.", "A Bader charge is not an oxidation state: in a salt it's usually smaller, and in an alloy it also counts how the atoms share the space.", "Our own script averages the atoms' charges, and gives any maximum of the density on a bond between two like atoms of a non-metal or metalloid to those atoms.", "Electrons between the atoms, as in an electride, count as an atom's unless the density has a maximum there.", "The values leave out spin–orbit coupling."], "values": {"mean_charges_e": {"Hf": 1.53, "Cu": -0.47, "Ge": -1.36}, "charges_of_unlike_sites_e": {"Cu1": -0.69, "Cu2": -0.4}, "mean_basin_volumes_Å3": {"Hf": 14.3, "Cu": 14.1, "Ge": 19.7}}, "structure": {"cell": {"a": 6.338, "c": 3.981}, "sites": [["Hf", "3f", 0.4102, 0, 0], ["Cu", "1a", 0, 0, 0], ["Cu", "3g", 0.7607, 0, 0.5], ["Ge", "2d", "1/3", "2/3", 0.5]], "relaxed_in": "r²SCAN", "starting_structure": "a calculated one from the Materials Project"}, "ground_state": {"method": "r²SCAN", "program": "our DFT code", "energy_above_hull_meV_per_atom": 0, "magnetic_order": "none"}, "run_times": {"this_property": ["Our DFT code, r²SCAN single point with Bader charges (9 atoms, 832 k-points): 54 s on 4 vCPUs (AMD EPYC)."]}}